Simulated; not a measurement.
{"formula": "Na2LiCe3S6", "space_group": "C2/m", "property": "magnetic ground state among collinear orders", "method": {"name": "r²SCAN", "program": "dft", "known_error": "On compounds of Ce, Yb and the actinides in our tests, it told rightly whether a magnet has a net moment or is an antiferromagnet in 29 of 41, and gave moments to 30 of 43 that have no magnetic order. Its competing phases and elements may have used any of our builds. Put on one zero, their energies agreed within 0.13 meV per atom in nine of ten, but about one magnetic run in fifty ended in another state."}, "notes": ["The moments are spins alone, and a site's is that within a sphere whose radius is about 0.4 of its atom's shortest bond.", "A label such as Ce1 counts that element's sites, in the structure's order.", "r²SCAN leaves the 4f electron of trivalent Ce at the Fermi level, which can make an insulator a metal. A partly filled 4f shell has several states in r²SCAN, and a calculation can end in one that is up to 0.1 eV per atom above the lowest.", "Beside the open 4f shell of trivalent Ce, Eu or Yb, the gap in r²SCAN usually opens at the 4f levels, and was 4 to 8 times too narrow in our tests on five oxides.", "The moment on Ce is the spin alone, without the orbital moment, which opposes the spin and is usually larger."], "caution": "Some of these results are doubtful; see the notes after them.", "structure": {"cell": {"a": 7.193, "b": 12.457, "c": 6.91, "beta": 110.31}, "sites": [["Na", "4g", 0, 0.3335, 0], ["Li", "2a", 0, 0, 0], ["Ce", "2d", 0, 0.5, 0.5], ["Ce", "4h", 0, 0.1669, 0.5], ["S", "4i", 0.2427, 0, 0.741], ["S", "8j", 0.2492, 0.3354, 0.7412]], "relaxed_in": "r²SCAN", "starting_structure": "a calculated one from the Alexandria database"}, "values": {"magnetic_order": "ferromagnetic", "kind_of_order_is_decided_in_this_method": false, "net_moment_μB_per_formula_unit": 3.0, "magnetisation_T": 0.12, "site_moments_μB": {"Ce1": 0.99, "Ce2": 0.99}, "list_of_orders": [{"order": "spins opposed in none of the Ce1–Ce2 pairs at 4.15 Å and all of the Ce2–Ce2 pairs at 6.91 Å", "energy_meV_per_magnetic_atom": -0.1}, {"order": "spins opposed in 1/3 of the Ce1–Ce2 pairs at 4.15 Å and 3/4 of the Ce2–Ce2 pairs at 6.91 Å", "energy_meV_per_magnetic_atom": -0.1}, {"order": "parallel spins", "energy_meV_per_magnetic_atom": 0}, {"order": "spins opposed in all of the Ce1–Ce2 pairs at 4.15 Å and all of the Ce2–Ce2 pairs at 6.91 Å", "energy_meV_per_magnetic_atom": 0.0}]}, "ground_state": {"method": "r²SCAN", "program": "dft", "energy_above_hull_meV_per_atom": 19}, "notes_on_the_results": {"notes": ["By their coarse meshes of k-points, the list's energies can be several meV off.", "The lowest orders that were compared lie within 1 meV per magnetic atom of each other, so in this method the crystal would order only below about 10 K, if at all, unless other pairs of spins couple more strongly.", "The magnetic order is undecided, since the lowest states are too close to rank with confidence. One of them has opposed spins and no net moment, and the values are for another.", "This is the lowest state found from 14 collinear starts. The list's distances and energies, per Ce, are from rougher runs with fewer k-points, on the structure relaxed from parallel spins. With the full k-points, and relaxed only where that promised a gain, the best other state lies within 0.1 meV per Ce of it. The gap depends on the order: in r²SCAN and on the same k-points, another state, with opposed spins and no net moment, has a gap that is 0.08 eV wider. The list leaves out further states, from 0.0 up."]}}